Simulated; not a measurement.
{"formula": "Ti2GaAl2", "space_group": "P4/m", "property": "relaxed structure and formation energy", "method": {"name": "r²SCAN", "program": "dft", "known_error": "On alloys and other crystals with few anions or none in our tests, it missed measured formation enthalpies by 0.05 eV per atom and volumes by 1.5% on average. Its competing phases and elements may have used any of our builds. Put on one zero, their energies agreed within 0.13 meV per atom in nine of ten, but about one magnetic run in fifty ended in another state."}, "notes": ["A learned potential took the relaxation's first steps, and DFT finished it. No distortion of lower symmetry was looked for, except any that an order of spins or orbitals brings, so the crystal may be unstable against one.", "The hull is built from a list of measured and predicted phases of these elements, in the same method. Most of those were relaxed by a learned potential and then loosely by DFT, which in a few left the potential's cell as it was.", "In our tests the cohesive energies of 22 transition metals missed by 0.4 eV per atom on average, and a compound carries its elements' errors in proportion.", "The states at the Fermi level are averaged over about 0.1 eV.", "A label such as Ga1 counts that element's sites, in the structure's order.", "The formation energy is relative to ω-Ti (lower in r²SCAN than its usual form), α-Ga and fcc Al.", "Our list of phases has no other structure of this formula, so none was compared."], "values": {"formation_energy_eV_per_atom": -0.478, "energy_above_hull_meV_per_atom": 15, "cohesive_energy_eV_per_atom": 4.36, "band_gap_eV": 0.0, "states_at_fermi_level_per_eV_per_atom": 0.55, "unenhanced_sommerfeld_coefficient_mJ_per_K2_per_mol_of_atoms": 1.29, "density_g_per_cm3": 4.63, "volume_Å3_per_atom": 15.73, "magnetic_order": "none", "dimensions_of_bonding": 3, "is_polar": false, "nearest_neighbours_Å": {"Ti–Ga": 2.66, "Al–Al": 2.68, "Ga–Al": 2.76}, "neighbours": {"Ti": "3 Ga (1 at 2.66 and 2 at 2.87 Å), 6 Al (2 at 2.74, 2 at 2.77 and 2 at 2.86 Å) and 3 Ti at 2.91 Å [cuboctahedron]", "Ga1": "4 Ti at 2.66 Å and 8 Al at 2.87 Å [cuboctahedron]", "Ga2": "4 Al at 2.76 Å and 8 Ti at 2.87 Å [cuboctahedron]", "Al": "3 Al (1 at 2.68 and 2 at 2.91 Å), 6 Ti (2 at 2.74, 2 at 2.77 and 2 at 2.86 Å) and 3 Ga (1 at 2.76 and 2 at 2.87 Å) [cuboctahedron]"}, "shortest_distances_of_other_pairs_Å": {"Ga–Ga": 4.0}, "lowest_mixture_of_other_formulas": [{"formula": "TiAl2", "space_group": "I4_1/amd", "share_of_atoms": 0.6, "formation_energy_eV_per_atom": -0.471, "structure_is_from": "the Materials Project"}, {"formula": "TiGa", "space_group": "P4/mmm", "share_of_atoms": 0.4, "formation_energy_eV_per_atom": -0.527, "structure_is_from": "the Materials Project"}], "energy_above_that_mixture_meV_per_atom": 15}, "structure": {"cell": {"a": 6.273, "c": 3.997}, "sites": [["Ti", "4j", 0.1966, 0.3763, 0], ["Ga", "1a", 0, 0, 0], ["Ga", "1d", 0.5, 0.5, 0.5], ["Al", "4k", 0.1019, 0.6879, 0.5]], "relaxed_in": "r²SCAN", "before_relaxation": {"source": "a calculated one from the Open Quantum Materials Database", "space_group": "P4/m", "cell": {"a": 6.297, "c": 4.009}, "sites": [["Ti", "4j", 0.1967, 0.3774, 0], ["Ga", "1a", 0, 0, 0], ["Ga", "1d", 0.5, 0.5, 0.5], ["Al", "4k", 0.102, 0.6878, 0.5]]}}, "notes_on_the_results": {"notes": ["The relaxed crystal is itself among the listed phases, one from OQMD.", "No lower state came from starting with parallel or opposed spins."]}, "run_times": {"relaxation_and_ground_state": ["The learned potential PET-MAD, first guess at the structure, which DFT may not use (10 atoms): 16 s on 4 vCPUs (AMD EPYC).", "r²SCAN single point, 6 runs (10 atoms): from 5 s (192 k-points, light settings) to 13 s (576 k-points) on 4 vCPUs (AMD EPYC), summing to 58 s.", "r²SCAN single point, 5 runs (spin-polarised, light settings): from 6 s (10 atoms, 192 k-points) to 9 s (20 atoms, 96 k-points) on 16 vCPUs (AMD EPYC), summing to 38 s.", "r²SCAN relaxation (10 atoms, 250 k-points, 5 steps): 9 s on 16 vCPUs (AMD EPYC).", "r²SCAN single point with band energies (10 atoms, 300 k-points, bands at 188 k-points): 8 s on 16 vCPUs (AMD EPYC).", "Together these used 20 vCPU-minutes."]}}